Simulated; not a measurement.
{"material": "amorphous Hf₀.₈Y₀.₂O₁.₃₈N₀.₃₅ on 4H-SiC", "family": "amorphous insulators on GaN and silicon carbide", "design": {"channel": "4H-SiC", "host": "Hf", "guest": "Y", "share": 0.2, "nitrogen": 0.2}, "what": "one periodic stack of amorphous Hf₀.₈Y₀.₂O₁.₃₈N₀.₃₅ and 4H-SiC(0001), with two interfaces", "formula": "Hf28Y7C120H24N15O56Si120", "method": "Quenched from the melt with the learned potential PET-MAD, and partly relaxed in r²SCAN with the channel's inner planes held. The barriers use this stack's line-up, HSE06 edges for the channel, and dielectric-dependent PBE0 edges for the vibrating glass. The channel is two mirrored halves, whose backs are capped with hydrogen and face each other across a gap.", "check_against_measurements": {"summary": "Barriers for holes were compared with 18 photoemission values from three groups, mostly of simple oxides on GaN. A change of insulator within one group's values was 0.63 eV off, against 1.03 eV for predicting no change, but among the metal oxides alone it was hardly better than predicting no change. Barriers for electrons failed the same check (1.6 eV off, no better than no change), and oxynitrides, the interface's own dipole and the other properties are unchecked.", "properties": {"barrier for holes": {"bar": "missed, with an error in a change of 0.63 eV, where 0.5 was allowed and predicting no change gives 1.03", "least_change_taken_as_resolved": "0.65 eV"}}, "failed": {"barrier for electrons": "an error in a change of 1.63 eV, against a bar of 0.50 and 1.60 for predicting no change"}}, "known_limit": "Against 12 measured cases on GaN and SiC, ten of this method's conduction edges were within about 0.8 eV, as often high as low. MgO's was about 3 eV too low, and that of an oxide of Al and Ti 1.5 eV too high. So a change in the barrier for electrons between insulators was no better than predicting none.", "caveats": ["By our own rule, a cell is partly crystallised if its cations' strongest Bragg peak is over half a perfect crystal's. Glassy ones have 0.15 to 0.4 of it, and some lie between.", "The hybrid's gaps of these glasses can miss those of real films by about 2 eV either way. Silica's is 9.9 eV against a measured 8.9 (Afanas'ev and Stesmans, 2000), and MgO's barriers on GaN are 2.3 eV for holes and 0.1 for electrons, against a measured 1.2 and 2.8 (Supardan and colleagues, 2019)."], "against_photoemission": "This very pair wasn't compared. In the check's HfO₂ on 4H-SiC, the insulator's conduction edge over the channel's valence edge is 0.23 eV above one group's measured value, and the barrier for holes is 0.57 eV above one group's measured value. Nitrogen moves the valence edge, and this design may miss by another amount.", "quench_ps": 13.8, "partly_crystallised": false, "strongest_bragg_peak_of_the_cations": 0.305, "barriers_ev": {"electrons": 0.28, "holes": 1.346}, "r2scan_gap_at_one_k_point_ev": 2.488, "largest_force_left_ev_angstrom": 0.079, "structure_from_learned_potential": {"lattice_angstrom": [[9.228, 5.328, 0.0], [-9.228, 5.328, 0.0], [0.0, 0.0, 44.117]], "sites_fractional": [["Si", 0.9949, 0.5003, 0.6208], ["Si", 0.1656, 0.8357, 0.6219], ["Si", 0.9999, 0.0004, 0.6204], ["Si", 0.164, 0.3357, 0.6226], ["Si", 0.3305, 0.6671, 0.6221], ["Si", 0.3304, 0.1679, 0.6217], ["Si", 0.4988, 0.4991, 0.6242], ["Si", 0.6642, 0.8303, 0.6231], ["Si", 0.5027, 0.0028, 0.6202], ["Si", 0.6652, 0.3332, 0.6209], ["Si", 0.8309, 0.6635, 0.6216], ["Si", 0.8323, 0.1685, 0.6205], ["C", 0.1642, 0.6678, 0.6078], ["C", 0.3323, 0.0011, 0.6075], ["C", 0.1646, 0.1686, 0.6071], ["C", 0.3333, 0.5015, 0.6083], ["C", 0.4989, 0.8321, 0.6077], ["C", 0.4979, 0.3336, 0.6078], ["C", 0.6646, 0.6649, 0.608], ["C", 0.8312, 0.9987, 0.6075], ["C", 0.6666, 0.1681, 0.6063], ["C", 0.8313, 0.5, 0.6063], ["C", 0.9988, 0.8324, 0.6076], ["C", 0.9991, 0.3358, 0.6071], ["Si", 0.1663, 0.6669, 0.5644], ["Si", 0.3329, 0.0003, 0.5643], ["Si", 0.1664, 0.1674, 0.5643], ["Si", 0.3338, 0.5004, 0.5649], ["Si", 0.5, 0.8325, 0.5645], ["Si", 0.4994, 0.3337, 0.5647], ["Si", 0.6658, 0.6661, 0.5648], ["Si", 0.8326, 0.9994, 0.5644], ["Si", 0.6667, 0.167, 0.5638], ["Si", 0.8329, 0.5, 0.5639], ["Si", 0.9997, 0.8329, 0.5643], ["Si", 0.0001, 0.3339, 0.5642], ["C", 0.1667, 0.5, 0.55], ["C", 0.3333, 0.8333, 0.55], ["C", 0.1667, 1.0, 0.55], ["C", 0.3333, 0.3333, 0.55], ["C", 0.5, 0.6667, 0.55], ["C", 0.5, 0.1667, 0.55], ["C", 0.6667, 0.5, 0.55], ["C", 0.8333, 0.8333, 0.55], ["C", 0.6667, 1.0, 0.55], ["C", 0.8333, 0.3333, 0.55], ["C", 0.0, 0.6667, 0.55], ["C", 0.0, 0.1667, 0.55], ["Si", 0.1667, 0.5, 0.507], ["Si", 0.3333, 0.8333, 0.507], ["Si", 0.1667, 1.0, 0.507], ["Si", 0.3333, 0.3333, 0.507], ["Si", 0.5, 0.6667, 0.507], ["Si", 0.5, 0.1667, 0.507], ["Si", 0.6667, 0.5, 0.507], ["Si", 0.8333, 0.8333, 0.507], ["Si", 0.6667, 1.0, 0.507], ["Si", 0.8333, 0.3333, 0.507], ["Si", 0.0, 0.6667, 0.507], ["Si", 0.0, 0.1667, 0.507], ["C", 0.1667, 0.6667, 0.4927], ["C", 0.3333, 0.0, 0.4927], ["C", 0.1667, 0.1667, 0.4927], ["C", 0.3333, 0.5, 0.4927], ["C", 0.5, 0.8333, 0.4927], ["C", 0.5, 0.3333, 0.4927], ["C", 0.6667, 0.6667, 0.4927], ["C", 0.8333, 0.0, 0.4927], ["C", 0.6667, 0.1667, 0.4927], ["C", 0.8333, 0.5, 0.4927], ["C", 0.0, 0.8333, 0.4927], ["C", 0.0, 0.3333, 0.4927], ["Si", 0.1667, 0.6667, 0.4499], ["Si", 0.3333, 0.0, 0.4499], ["Si", 0.1667, 0.1667, 0.4499], ["Si", 0.3333, 0.5, 0.4499], ["Si", 0.5, 0.8333, 0.4499], ["Si", 0.5, 0.3333, 0.4499], ["Si", 0.6667, 0.6667, 0.4499], ["Si", 0.8333, 0.0, 0.4499], ["Si", 0.6667, 0.1667, 0.4499], ["Si", 0.8333, 0.5, 0.4499], ["Si", 0.0, 0.8333, 0.4499], ["Si", 0.0, 0.3333, 0.4499], ["C", 1.0, 0.5, 0.4358], ["C", 0.1667, 0.8333, 0.4358], ["C", 0.0, 0.0, 0.4358], ["C", 0.1667, 0.3333, 0.4358], ["C", 0.3333, 0.6667, 0.4358], ["C", 0.3333, 0.1667, 0.4358], ["C", 0.5, 0.5, 0.4358], ["C", 0.6667, 0.8333, 0.4358], ["C", 0.5, 1.0, 0.4358], ["C", 0.6667, 0.3333, 0.4358], ["C", 0.8333, 0.6667, 0.4358], ["C", 0.8333, 0.1667, 0.4358], ["Si", 1.0, 0.5, 0.3929], ["Si", 0.1667, 0.8333, 0.3929], ["Si", 0.0, 0.0, 0.3929], ["Si", 0.1667, 0.3333, 0.3929], ["Si", 0.3333, 0.6667, 0.3929], ["Si", 0.3333, 0.1667, 0.3929], ["Si", 0.5, 0.5, 0.3929], ["Si", 0.6667, 0.8333, 0.3929], ["Si", 0.5, 1.0, 0.3929], ["Si", 0.6667, 0.3333, 0.3929], ["Si", 0.8333, 0.6667, 0.3929], ["Si", 0.8333, 0.1667, 0.3929], ["C", 0.1667, 0.6667, 0.3786], ["C", 0.3333, 0.0, 0.3786], ["C", 0.1667, 0.1667, 0.3786], ["C", 0.3333, 0.5, 0.3786], ["C", 0.5, 0.8333, 0.3786], ["C", 0.5, 0.3333, 0.3786], ["C", 0.6667, 0.6667, 0.3786], ["C", 0.8333, 0.0, 0.3786], ["C", 0.6667, 0.1667, 0.3786], ["C", 0.8333, 0.5, 0.3786], ["C", 0.0, 0.8333, 0.3786], ["C", 0.0, 0.3333, 0.3786], ["H", 0.1667, 0.6667, 0.3543], ["H", 0.3333, 0.0, 0.3543], ["H", 0.1667, 0.1667, 0.3543], ["H", 0.3333, 0.5, 0.3543], ["H", 0.5, 0.8333, 0.3543], ["H", 0.5, 0.3333, 0.3543], ["H", 0.6667, 0.6667, 0.3543], ["H", 0.8333, 0.0, 0.3543], ["H", 0.6667, 0.1667, 0.3543], ["H", 0.8333, 0.5, 0.3543], ["H", 0.0, 0.8333, 0.3543], ["H", 0.0, 0.3333, 0.3543], ["Si", 0.0031, 0.5071, 0.9999], ["Si", 0.1678, 0.8425, 0.001], ["Si", 0.9958, 0.0044, 0.9988], ["Si", 0.1766, 0.3406, 0.0007], ["Si", 0.3314, 0.6691, 0.0002], ["Si", 0.3368, 0.1708, 1.0], ["Si", 0.5051, 0.5062, 0.0009], ["Si", 0.6594, 0.8302, 0.9984], ["Si", 0.4961, 0.9977, 0.9992], ["Si", 0.6705, 0.3394, 0.999], ["Si", 0.8394, 0.6726, 0.001], ["Si", 0.8298, 0.1633, 0.9993], ["C", 0.166, 0.6724, 0.0143], ["C", 0.3348, 0.0047, 0.0145], ["C", 0.168, 0.1692, 0.0136], ["C", 0.3383, 0.5058, 0.0149], ["C", 0.4977, 0.8343, 0.0145], ["C", 0.5024, 0.3369, 0.0138], ["C", 0.6707, 0.6701, 0.0142], ["C", 0.8291, 0.9991, 0.0139], ["C", 0.6656, 0.1684, 0.0127], ["C", 0.8361, 0.5032, 0.0142], ["C", 0.0012, 0.8404, 0.0145], ["C", 0.0018, 0.3357, 0.0119], ["Si", 0.1665, 0.6678, 0.0572], ["Si", 0.3337, 0.0007, 0.0572], ["Si", 0.1668, 0.1668, 0.0568], ["Si", 0.3346, 0.5012, 0.0574], ["Si", 0.4998, 0.8337, 0.0569], ["Si", 0.5004, 0.3337, 0.057], ["Si", 0.6674, 0.6676, 0.057], ["Si", 0.8322, 0.9996, 0.0567], ["Si", 0.6663, 0.1666, 0.0564], ["Si", 0.8337, 0.5003, 0.0571], ["Si", 0.0001, 0.8348, 0.0572], ["Si", 0.0, 0.3335, 0.0565], ["C", 0.1667, 0.5, 0.0712], ["C", 0.3333, 0.8333, 0.0712], ["C", 0.1667, 1.0, 0.0712], ["C", 0.3333, 0.3333, 0.0712], ["C", 0.5, 0.6667, 0.0712], ["C", 0.5, 0.1667, 0.0712], ["C", 0.6667, 0.5, 0.0712], ["C", 0.8333, 0.8333, 0.0712], ["C", 0.6667, 1.0, 0.0712], ["C", 0.8333, 0.3333, 0.0712], ["C", 0.0, 0.6667, 0.0712], ["C", 0.0, 0.1667, 0.0712], ["Si", 0.1667, 0.5, 0.1141], ["Si", 0.3333, 0.8333, 0.1141], ["Si", 0.1667, 1.0, 0.1141], ["Si", 0.3333, 0.3333, 0.1141], ["Si", 0.5, 0.6667, 0.1141], ["Si", 0.5, 0.1667, 0.1141], ["Si", 0.6667, 0.5, 0.1141], ["Si", 0.8333, 0.8333, 0.1141], ["Si", 0.6667, 1.0, 0.1141], ["Si", 0.8333, 0.3333, 0.1141], ["Si", 0.0, 0.6667, 0.1141], ["Si", 0.0, 0.1667, 0.1141], ["C", 0.1667, 0.6667, 0.1284], ["C", 0.3333, 0.0, 0.1284], ["C", 0.1667, 0.1667, 0.1284], ["C", 0.3333, 0.5, 0.1284], ["C", 0.5, 0.8333, 0.1284], ["C", 0.5, 0.3333, 0.1284], ["C", 0.6667, 0.6667, 0.1284], ["C", 0.8333, 0.0, 0.1284], ["C", 0.6667, 0.1667, 0.1284], ["C", 0.8333, 0.5, 0.1284], ["C", 0.0, 0.8333, 0.1284], ["C", 0.0, 0.3333, 0.1284], ["Si", 0.1667, 0.6667, 0.1712], ["Si", 0.3333, 0.0, 0.1712], ["Si", 0.1667, 0.1667, 0.1712], ["Si", 0.3333, 0.5, 0.1712], ["Si", 0.5, 0.8333, 0.1712], ["Si", 0.5, 0.3333, 0.1712], ["Si", 0.6667, 0.6667, 0.1712], ["Si", 0.8333, 0.0, 0.1712], ["Si", 0.6667, 0.1667, 0.1712], ["Si", 0.8333, 0.5, 0.1712], ["Si", 0.0, 0.8333, 0.1712], ["Si", 0.0, 0.3333, 0.1712], ["C", 1.0, 0.5, 0.1854], ["C", 0.1667, 0.8333, 0.1854], ["C", 0.0, 0.0, 0.1854], ["C", 0.1667, 0.3333, 0.1854], ["C", 0.3333, 0.6667, 0.1854], ["C", 0.3333, 0.1667, 0.1854], ["C", 0.5, 0.5, 0.1854], ["C", 0.6667, 0.8333, 0.1854], ["C", 0.5, 1.0, 0.1854], ["C", 0.6667, 0.3333, 0.1854], ["C", 0.8333, 0.6667, 0.1854], ["C", 0.8333, 0.1667, 0.1854], ["Si", 1.0, 0.5, 0.2283], ["Si", 0.1667, 0.8333, 0.2283], ["Si", 0.0, 0.0, 0.2283], ["Si", 0.1667, 0.3333, 0.2283], ["Si", 0.3333, 0.6667, 0.2283], ["Si", 0.3333, 0.1667, 0.2283], ["Si", 0.5, 0.5, 0.2283], ["Si", 0.6667, 0.8333, 0.2283], ["Si", 0.5, 1.0, 0.2283], ["Si", 0.6667, 0.3333, 0.2283], ["Si", 0.8333, 0.6667, 0.2283], ["Si", 0.8333, 0.1667, 0.2283], ["C", 0.1667, 0.6667, 0.2426], ["C", 0.3333, 0.0, 0.2426], ["C", 0.1667, 0.1667, 0.2426], ["C", 0.3333, 0.5, 0.2426], ["C", 0.5, 0.8333, 0.2426], ["C", 0.5, 0.3333, 0.2426], ["C", 0.6667, 0.6667, 0.2426], ["C", 0.8333, 0.0, 0.2426], ["C", 0.6667, 0.1667, 0.2426], ["C", 0.8333, 0.5, 0.2426], ["C", 0.0, 0.8333, 0.2426], ["C", 0.0, 0.3333, 0.2426], ["H", 0.1667, 0.6667, 0.2668], ["H", 0.3333, 0.0, 0.2668], ["H", 0.1667, 0.1667, 0.2668], ["H", 0.3333, 0.5, 0.2668], ["H", 0.5, 0.8333, 0.2668], ["H", 0.5, 0.3333, 0.2668], ["H", 0.6667, 0.6667, 0.2668], ["H", 0.8333, 0.0, 0.2668], ["H", 0.6667, 0.1667, 0.2668], ["H", 0.8333, 0.5, 0.2668], ["H", 0.0, 0.8333, 0.2668], ["H", 0.0, 0.3333, 0.2668], ["O", 0.012, 0.5179, 0.9614], ["Hf", 0.7907, 0.9554, 0.9335], ["O", 0.6789, 0.2637, 0.8813], ["Hf", 0.6976, 0.5658, 0.9315], ["N", 0.9453, 0.3714, 0.7172], ["O", 0.5165, 0.5108, 0.9631], ["O", 0.3979, 0.6921, 0.7646], ["Hf", 0.3193, 0.3259, 0.6851], ["N", 0.628, 0.998, 0.7776], ["O", 0.125, 0.6146, 0.7833], ["Hf", 0.3584, 0.8648, 0.6844], ["N", 0.644, 0.0058, 0.91], ["O", 0.6471, 0.0476, 0.8358], ["N", 0.6391, 0.8159, 0.9603], ["N", 0.6448, 0.4708, 0.8478], ["O", 0.2007, 0.3722, 0.7764], ["O", 0.7531, 0.7514, 0.9068], ["Hf", 0.021, 0.6888, 0.8117], ["N", 0.4998, 0.4945, 0.664], ["Hf", 0.8328, 0.0084, 0.6811], ["Hf", 0.8083, 0.4285, 0.6918], ["Hf", 0.8309, 0.4863, 0.8645], ["O", 0.001, 0.9959, 0.6582], ["N", 0.6051, 0.2416, 0.7755], ["O", 0.6762, 0.3374, 0.6574], ["Y", 0.2064, 0.0403, 0.8085], ["N", 0.9726, 0.7137, 0.857], ["Y", 0.4359, 0.5354, 0.8432], ["Hf", 0.503, 0.0492, 0.8041], ["O", 0.2034, 0.4581, 0.8379], ["Hf", 0.1592, 0.0492, 0.9354], ["Hf", 0.4872, 0.2736, 0.8693], ["O", 0.834, 0.1664, 0.6574], ["O", 0.6396, 0.2469, 0.7146], ["O", 0.3371, 0.3263, 0.859], ["Hf", 0.1975, 0.8812, 0.8715], ["Hf", 0.4537, 0.1688, 0.737], ["O", 0.5866, 0.6605, 0.7297], ["O", 0.3993, 0.5762, 0.9024], ["O", 0.8287, 0.1552, 0.9612], ["O", 0.9115, 0.2233, 0.7773], ["N", 0.6713, 0.8263, 0.6628], ["Y", 0.0582, 0.2471, 0.7381], ["O", 0.1815, 0.2299, 0.9141], ["O", 0.9541, 0.3094, 0.8915], ["O", 0.6756, 0.3514, 0.9619], ["Hf", 0.6762, 0.656, 0.6867], ["O", 0.9859, 0.5011, 0.6591], ["N", 0.9036, 0.4555, 0.8246], ["O", 0.3156, 0.1696, 0.6588], ["Y", 0.4436, 0.7888, 0.928], ["O", 0.0228, 0.8563, 0.7892], ["Hf", 0.7896, 0.0121, 0.8057], ["O", 0.4797, 0.9883, 0.9623], ["O", 0.4153, 0.33, 0.7328], ["N", 0.2547, 0.8753, 0.8275], ["O", 0.3389, 0.1693, 0.9619], ["Y", 0.1055, 0.2384, 0.8672], ["O", 0.9439, 0.1847, 0.8317], ["O", 0.4994, 0.4889, 0.7949], ["Hf", 0.3669, 0.4133, 0.9283], ["O", 0.4466, 0.1853, 0.826], ["Hf", 0.6212, 0.8648, 0.7438], ["O", 0.7804, 0.5709, 0.7168], ["O", 0.876, 0.8549, 0.7084], ["O", 0.8565, 0.6706, 0.9636], ["O", 0.2167, 0.7473, 0.9048], ["Hf", 0.8781, 0.7545, 0.7504], ["Y", 0.5562, 0.1681, 0.9303], ["O", 0.1042, 0.0152, 0.8543], ["O", 0.862, 0.5493, 0.9114], ["O", 0.1385, 0.1327, 0.7111], ["O", 0.258, 0.4427, 0.7177], ["Hf", 0.3984, 0.5056, 0.7558], ["O", 0.2056, 0.6831, 0.7123], ["N", 0.7799, 0.0528, 0.7226], ["O", 0.7666, 0.8591, 0.8366], ["O", 0.1717, 0.847, 0.6603], ["O", 0.5054, 0.0003, 0.6571], ["O", 0.2001, 0.3585, 0.9636], ["O", 0.8285, 0.6508, 0.6589], ["Hf", 0.1, 0.9422, 0.6949], ["O", 0.3126, 0.6743, 0.6599], ["N", 0.5268, 0.3809, 0.9119], ["O", 0.3142, 0.66, 0.9639], ["Hf", 0.6501, 0.4249, 0.8016], ["O", 0.0744, 0.816, 0.7334], ["Y", 0.0108, 0.3307, 0.9384], ["Hf", 0.0514, 0.4002, 0.8064], ["Hf", 0.1338, 0.4927, 0.6883], ["O", 0.3406, 0.9936, 0.7695], ["O", 0.3153, 0.0123, 0.7072], ["Hf", 0.2611, 0.7728, 0.7527], ["O", 0.8188, 0.5956, 0.7831], ["O", 0.0541, 0.8708, 0.909], ["O", 0.3571, 0.071, 0.8942], ["O", 0.46, 0.8919, 0.7244], ["O", 0.1621, 0.8577, 0.9632], ["O", 0.9021, 0.0363, 0.8894], ["N", 0.9881, 0.011, 0.9597], ["Hf", 0.7627, 0.1266, 0.8754], ["Hf", 0.7579, 0.2059, 0.7463], ["N", 0.1681, 0.35, 0.6615], ["Hf", 0.05, 0.6945, 0.933], ["Hf", 0.8879, 0.8513, 0.8695], ["O", 0.7938, 0.8764, 0.7707]]}, "structure_after_r2scan": {"lattice_angstrom": [[9.228, 5.328, 0.0], [-9.228, 5.328, 0.0], [0.0, 0.0, 44.117]], "sites_fractional": [["Si", 0.9952, 0.4975, 0.6207], ["Si", 0.1663, 0.8332, 0.6215], ["Si", 0.0011, 0.998, 0.6201], ["Si", 0.165, 0.3329, 0.6223], ["Si", 0.3305, 0.6646, 0.6216], ["Si", 0.3312, 0.1651, 0.621], ["Si", 0.499, 0.4964, 0.6237], ["Si", 0.6643, 0.8279, 0.623], ["Si", 0.5023, 0.0002, 0.62], ["Si", 0.6656, 0.3309, 0.6205], ["Si", 0.8321, 0.6619, 0.621], ["Si", 0.8325, 0.1659, 0.6205], ["C", 0.1641, 0.6652, 0.6076], ["C", 0.3328, 0.9989, 0.6072], ["C", 0.1653, 0.1662, 0.6068], ["C", 0.3336, 0.4995, 0.608], ["C", 0.4991, 0.8302, 0.6076], ["C", 0.4985, 0.3313, 0.6074], ["C", 0.6652, 0.6632, 0.6078], ["C", 0.832, 0.9968, 0.6075], ["C", 0.6668, 0.1657, 0.6062], ["C", 0.832, 0.4978, 0.6062], ["C", 0.9996, 0.8305, 0.6073], ["C", 0.9992, 0.3332, 0.6071], ["Si", 0.166, 0.6664, 0.5644], ["Si", 0.3331, 0.9999, 0.5642], ["Si", 0.1664, 0.167, 0.5642], ["Si", 0.3338, 0.5, 0.5648], ["Si", 0.5001, 0.8322, 0.5645], ["Si", 0.4996, 0.3333, 0.5645], ["Si", 0.6658, 0.6657, 0.5647], ["Si", 0.8327, 0.999, 0.5644], ["Si", 0.6667, 0.1666, 0.5639], ["Si", 0.8331, 0.4996, 0.5639], ["Si", 1.0, 0.8326, 0.5642], ["Si", 0.0, 0.3334, 0.5643], ["C", 0.1667, 0.5, 0.55], ["C", 0.3333, 0.8333, 0.55], ["C", 0.1667, 1.0, 0.55], ["C", 0.3333, 0.3333, 0.55], ["C", 0.5, 0.6667, 0.55], ["C", 0.5, 0.1667, 0.55], ["C", 0.6667, 0.5, 0.55], ["C", 0.8333, 0.8333, 0.55], ["C", 0.6667, 1.0, 0.55], ["C", 0.8333, 0.3333, 0.55], ["C", 0.0, 0.6667, 0.55], ["C", 0.0, 0.1667, 0.55], ["Si", 0.1667, 0.5, 0.507], ["Si", 0.3333, 0.8333, 0.507], ["Si", 0.1667, 1.0, 0.507], ["Si", 0.3333, 0.3333, 0.507], ["Si", 0.5, 0.6667, 0.507], ["Si", 0.5, 0.1667, 0.507], ["Si", 0.6667, 0.5, 0.507], ["Si", 0.8333, 0.8333, 0.507], ["Si", 0.6667, 1.0, 0.507], ["Si", 0.8333, 0.3333, 0.507], ["Si", 0.0, 0.6667, 0.507], ["Si", 0.0, 0.1667, 0.507], ["C", 0.1667, 0.6667, 0.4927], ["C", 0.3333, 0.0, 0.4927], ["C", 0.1667, 0.1667, 0.4927], ["C", 0.3333, 0.5, 0.4927], ["C", 0.5, 0.8333, 0.4927], ["C", 0.5, 0.3333, 0.4927], ["C", 0.6667, 0.6667, 0.4927], ["C", 0.8333, 0.0, 0.4927], ["C", 0.6667, 0.1667, 0.4927], ["C", 0.8333, 0.5, 0.4927], ["C", 0.0, 0.8333, 0.4927], ["C", 0.0, 0.3333, 0.4927], ["Si", 0.1667, 0.6667, 0.4499], ["Si", 0.3333, 0.0, 0.4499], ["Si", 0.1667, 0.1667, 0.4499], ["Si", 0.3333, 0.5, 0.4499], ["Si", 0.5, 0.8333, 0.4499], ["Si", 0.5, 0.3333, 0.4499], ["Si", 0.6667, 0.6667, 0.4499], ["Si", 0.8333, 0.0, 0.4499], ["Si", 0.6667, 0.1667, 0.4499], ["Si", 0.8333, 0.5, 0.4499], ["Si", 0.0, 0.8333, 0.4499], ["Si", 0.0, 0.3333, 0.4499], ["C", 1.0, 0.5, 0.4358], ["C", 0.1667, 0.8333, 0.4358], ["C", 0.0, 0.0, 0.4358], ["C", 0.1667, 0.3333, 0.4358], ["C", 0.3333, 0.6667, 0.4358], ["C", 0.3333, 0.1667, 0.4358], ["C", 0.5, 0.5, 0.4358], ["C", 0.6667, 0.8333, 0.4358], ["C", 0.5, 1.0, 0.4358], ["C", 0.6667, 0.3333, 0.4358], ["C", 0.8333, 0.6667, 0.4358], ["C", 0.8333, 0.1667, 0.4358], ["Si", 1.0, 0.5, 0.3929], ["Si", 0.1667, 0.8333, 0.3929], ["Si", 0.0, 0.0, 0.3929], ["Si", 0.1667, 0.3333, 0.3929], ["Si", 0.3333, 0.6667, 0.3929], ["Si", 0.3333, 0.1667, 0.3929], ["Si", 0.5, 0.5, 0.3929], ["Si", 0.6667, 0.8333, 0.3929], ["Si", 0.5, 1.0, 0.3929], ["Si", 0.6667, 0.3333, 0.3929], ["Si", 0.8333, 0.6667, 0.3929], ["Si", 0.8333, 0.1667, 0.3929], ["C", 0.1667, 0.6667, 0.3786], ["C", 0.3333, 0.0, 0.3786], ["C", 0.1667, 0.1667, 0.3786], ["C", 0.3333, 0.5, 0.3786], ["C", 0.5, 0.8333, 0.3786], ["C", 0.5, 0.3333, 0.3786], ["C", 0.6667, 0.6667, 0.3786], ["C", 0.8333, 0.0, 0.3786], ["C", 0.6667, 0.1667, 0.3786], ["C", 0.8333, 0.5, 0.3786], ["C", 0.0, 0.8333, 0.3786], ["C", 0.0, 0.3333, 0.3786], ["H", 0.1667, 0.6667, 0.3543], ["H", 0.3333, 0.0, 0.3543], ["H", 0.1667, 0.1667, 0.3543], ["H", 0.3333, 0.5, 0.3543], ["H", 0.5, 0.8333, 0.3543], ["H", 0.5, 0.3333, 0.3543], ["H", 0.6667, 0.6667, 0.3543], ["H", 0.8333, 0.0, 0.3543], ["H", 0.6667, 0.1667, 0.3543], ["H", 0.8333, 0.5, 0.3543], ["H", 0.0, 0.8333, 0.3543], ["H", 0.0, 0.3333, 0.3543], ["Si", 0.0025, 0.5039, 0.0003], ["Si", 0.1674, 0.8397, 0.0012], ["Si", 0.9955, 0.0017, 0.9989], ["Si", 0.1752, 0.3379, 0.0005], ["Si", 0.3309, 0.6671, 0.0001], ["Si", 0.3357, 0.1685, 0.0002], ["Si", 0.505, 0.5035, 0.0007], ["Si", 0.6593, 0.8282, 0.9984], ["Si", 0.4958, 0.9953, 0.9992], ["Si", 0.6698, 0.3369, 0.999], ["Si", 0.8389, 0.6696, 0.0008], ["Si", 0.8301, 0.1621, 0.9989], ["C", 0.1657, 0.6702, 0.0144], ["C", 0.3346, 0.0026, 0.0145], ["C", 0.1673, 0.1673, 0.0137], ["C", 0.3379, 0.5035, 0.0146], ["C", 0.4974, 0.8323, 0.0145], ["C", 0.502, 0.3347, 0.0138], ["C", 0.6704, 0.6679, 0.0141], ["C", 0.829, 0.998, 0.0137], ["C", 0.6656, 0.1666, 0.0126], ["C", 0.8354, 0.5008, 0.0143], ["C", 0.0007, 0.8377, 0.0145], ["C", 0.0015, 0.3336, 0.0123], ["Si", 0.1664, 0.6676, 0.0571], ["Si", 0.3336, 0.0003, 0.0572], ["Si", 0.1666, 0.1664, 0.0568], ["Si", 0.3346, 0.5008, 0.0572], ["Si", 0.4997, 0.8332, 0.0569], ["Si", 0.5003, 0.3333, 0.0569], ["Si", 0.6674, 0.6671, 0.0569], ["Si", 0.8321, 0.9992, 0.0566], ["Si", 0.6663, 0.1663, 0.0563], ["Si", 0.8335, 0.4999, 0.0571], ["Si", 0.9998, 0.8343, 0.0572], ["Si", 1.0, 0.333, 0.0565], ["C", 0.1667, 0.5, 0.0712], ["C", 0.3333, 0.8333, 0.0712], ["C", 0.1667, 1.0, 0.0712], ["C", 0.3333, 0.3333, 0.0712], ["C", 0.5, 0.6667, 0.0712], ["C", 0.5, 0.1667, 0.0712], ["C", 0.6667, 0.5, 0.0712], ["C", 0.8333, 0.8333, 0.0712], ["C", 0.6667, 1.0, 0.0712], ["C", 0.8333, 0.3333, 0.0712], ["C", 0.0, 0.6667, 0.0712], ["C", 0.0, 0.1667, 0.0712], ["Si", 0.1667, 0.5, 0.1141], ["Si", 0.3333, 0.8333, 0.1141], ["Si", 0.1667, 1.0, 0.1141], ["Si", 0.3333, 0.3333, 0.1141], ["Si", 0.5, 0.6667, 0.1141], ["Si", 0.5, 0.1667, 0.1141], ["Si", 0.6667, 0.5, 0.1141], ["Si", 0.8333, 0.8333, 0.1141], ["Si", 0.6667, 1.0, 0.1141], ["Si", 0.8333, 0.3333, 0.1141], ["Si", 0.0, 0.6667, 0.1141], ["Si", 0.0, 0.1667, 0.1141], ["C", 0.1667, 0.6667, 0.1284], ["C", 0.3333, 0.0, 0.1284], ["C", 0.1667, 0.1667, 0.1284], ["C", 0.3333, 0.5, 0.1284], ["C", 0.5, 0.8333, 0.1284], ["C", 0.5, 0.3333, 0.1284], ["C", 0.6667, 0.6667, 0.1284], ["C", 0.8333, 0.0, 0.1284], ["C", 0.6667, 0.1667, 0.1284], ["C", 0.8333, 0.5, 0.1284], ["C", 0.0, 0.8333, 0.1284], ["C", 0.0, 0.3333, 0.1284], ["Si", 0.1667, 0.6667, 0.1712], ["Si", 0.3333, 0.0, 0.1712], ["Si", 0.1667, 0.1667, 0.1712], ["Si", 0.3333, 0.5, 0.1712], ["Si", 0.5, 0.8333, 0.1712], ["Si", 0.5, 0.3333, 0.1712], ["Si", 0.6667, 0.6667, 0.1712], ["Si", 0.8333, 0.0, 0.1712], ["Si", 0.6667, 0.1667, 0.1712], ["Si", 0.8333, 0.5, 0.1712], ["Si", 0.0, 0.8333, 0.1712], ["Si", 0.0, 0.3333, 0.1712], ["C", 1.0, 0.5, 0.1854], ["C", 0.1667, 0.8333, 0.1854], ["C", 0.0, 0.0, 0.1854], ["C", 0.1667, 0.3333, 0.1854], ["C", 0.3333, 0.6667, 0.1854], ["C", 0.3333, 0.1667, 0.1854], ["C", 0.5, 0.5, 0.1854], ["C", 0.6667, 0.8333, 0.1854], ["C", 0.5, 1.0, 0.1854], ["C", 0.6667, 0.3333, 0.1854], ["C", 0.8333, 0.6667, 0.1854], ["C", 0.8333, 0.1667, 0.1854], ["Si", 1.0, 0.5, 0.2283], ["Si", 0.1667, 0.8333, 0.2283], ["Si", 0.0, 0.0, 0.2283], ["Si", 0.1667, 0.3333, 0.2283], ["Si", 0.3333, 0.6667, 0.2283], ["Si", 0.3333, 0.1667, 0.2283], ["Si", 0.5, 0.5, 0.2283], ["Si", 0.6667, 0.8333, 0.2283], ["Si", 0.5, 1.0, 0.2283], ["Si", 0.6667, 0.3333, 0.2283], ["Si", 0.8333, 0.6667, 0.2283], ["Si", 0.8333, 0.1667, 0.2283], ["C", 0.1667, 0.6667, 0.2426], ["C", 0.3333, 0.0, 0.2426], ["C", 0.1667, 0.1667, 0.2426], ["C", 0.3333, 0.5, 0.2426], ["C", 0.5, 0.8333, 0.2426], ["C", 0.5, 0.3333, 0.2426], ["C", 0.6667, 0.6667, 0.2426], ["C", 0.8333, 0.0, 0.2426], ["C", 0.6667, 0.1667, 0.2426], ["C", 0.8333, 0.5, 0.2426], ["C", 0.0, 0.8333, 0.2426], ["C", 0.0, 0.3333, 0.2426], ["H", 0.1667, 0.6667, 0.2668], ["H", 0.3333, 0.0, 0.2668], ["H", 0.1667, 0.1667, 0.2668], ["H", 0.3333, 0.5, 0.2668], ["H", 0.5, 0.8333, 0.2668], ["H", 0.5, 0.3333, 0.2668], ["H", 0.6667, 0.6667, 0.2668], ["H", 0.8333, 0.0, 0.2668], ["H", 0.6667, 0.1667, 0.2668], ["H", 0.8333, 0.5, 0.2668], ["H", 0.0, 0.8333, 0.2668], ["H", 0.0, 0.3333, 0.2668], ["O", 0.0107, 0.512, 0.962], ["Hf", 0.7919, 0.9413, 0.9331], ["O", 0.681, 0.2512, 0.8813], ["Hf", 0.6966, 0.5482, 0.9318], ["N", 0.9476, 0.3618, 0.7168], ["O", 0.5176, 0.505, 0.9629], ["O", 0.4008, 0.6809, 0.7639], ["Hf", 0.3224, 0.3195, 0.6847], ["N", 0.6309, 0.9844, 0.7774], ["O", 0.1277, 0.6027, 0.7832], ["Hf", 0.3597, 0.8578, 0.6843], ["N", 0.6467, 0.9956, 0.9096], ["O", 0.6518, 0.0368, 0.8354], ["N", 0.6382, 0.812, 0.9604], ["N", 0.6481, 0.4584, 0.8479], ["O", 0.205, 0.3633, 0.7761], ["O", 0.7528, 0.7385, 0.9072], ["Hf", 0.0218, 0.6763, 0.8112], ["N", 0.4999, 0.4899, 0.6634], ["Hf", 0.8354, 0.0039, 0.6807], ["Hf", 0.8083, 0.4174, 0.6914], ["Hf", 0.8342, 0.4735, 0.8645], ["O", 0.0027, 0.9913, 0.6578], ["N", 0.609, 0.2279, 0.7749], ["O", 0.6761, 0.3349, 0.657], ["Y", 0.21, 0.0276, 0.8094], ["N", 0.9728, 0.7003, 0.8566], ["Y", 0.4405, 0.5205, 0.8418], ["Hf", 0.508, 0.0384, 0.8036], ["O", 0.2066, 0.445, 0.8374], ["Hf", 0.1589, 0.0387, 0.936], ["Hf", 0.4895, 0.2603, 0.8693], ["O", 0.8339, 0.1615, 0.6574], ["O", 0.6423, 0.2378, 0.7142], ["O", 0.3383, 0.3087, 0.8573], ["Hf", 0.1967, 0.8668, 0.8719], ["Hf", 0.4561, 0.1566, 0.7366], ["O", 0.5898, 0.6485, 0.7296], ["O", 0.3935, 0.5602, 0.9036], ["O", 0.8305, 0.1558, 0.9608], ["O", 0.915, 0.2137, 0.7768], ["N", 0.6731, 0.8223, 0.6627], ["Y", 0.0616, 0.2391, 0.7378], ["O", 0.1825, 0.2174, 0.9138], ["O", 0.9564, 0.3, 0.8902], ["O", 0.6762, 0.3485, 0.9617], ["Hf", 0.678, 0.6494, 0.6859], ["O", 0.9876, 0.4947, 0.6591], ["N", 0.9016, 0.4414, 0.8237], ["O", 0.3184, 0.1665, 0.6581], ["Y", 0.4433, 0.7777, 0.9278], ["O", 0.0281, 0.8453, 0.7886], ["Hf", 0.7921, 0.9985, 0.8054], ["O", 0.4803, 0.9841, 0.9623], ["O", 0.4152, 0.3161, 0.7324], ["N", 0.2541, 0.8618, 0.8279], ["O", 0.3359, 0.167, 0.9621], ["Y", 0.1088, 0.2264, 0.8668], ["O", 0.9507, 0.1713, 0.8305], ["O", 0.5044, 0.4762, 0.7943], ["Hf", 0.3648, 0.399, 0.9291], ["O", 0.4545, 0.1771, 0.8252], ["Hf", 0.6252, 0.8551, 0.7432], ["O", 0.7842, 0.5626, 0.7159], ["O", 0.8762, 0.8465, 0.7079], ["O", 0.856, 0.6663, 0.9634], ["O", 0.2117, 0.732, 0.9052], ["Hf", 0.8798, 0.7429, 0.7497], ["Y", 0.5634, 0.1591, 0.9301], ["O", 0.1043, 1.0, 0.8545], ["O", 0.864, 0.5365, 0.9118], ["O", 0.1362, 0.1237, 0.7101], ["O", 0.2608, 0.4349, 0.7173], ["Hf", 0.4023, 0.4944, 0.7554], ["O", 0.2088, 0.6749, 0.7122], ["N", 0.7811, 0.0426, 0.7223], ["O", 0.765, 0.8431, 0.8365], ["O", 0.1731, 0.8418, 0.6599], ["O", 0.5031, 0.9952, 0.6569], ["O", 0.1955, 0.3517, 0.9633], ["O", 0.831, 0.65, 0.6582], ["Hf", 0.0994, 0.9333, 0.6943], ["O", 0.3135, 0.6692, 0.6594], ["N", 0.5251, 0.3678, 0.9116], ["O", 0.3117, 0.6572, 0.9639], ["Hf", 0.6554, 0.4109, 0.8016], ["O", 0.0757, 0.8064, 0.7326], ["Y", 0.0104, 0.3289, 0.9375], ["Hf", 0.0549, 0.3877, 0.806], ["Hf", 0.1369, 0.4863, 0.6879], ["O", 0.3439, 0.9811, 0.7694], ["O", 0.3148, 0.0048, 0.7068], ["Hf", 0.2641, 0.7614, 0.7526], ["O", 0.8208, 0.584, 0.7825], ["O", 0.0525, 0.8604, 0.9091], ["O", 0.3614, 0.0572, 0.8937], ["O", 0.4636, 0.8864, 0.7241], ["O", 0.1622, 0.8545, 0.9633], ["O", 0.9023, 0.0241, 0.8887], ["N", 0.9879, 0.0053, 0.9597], ["Hf", 0.7655, 0.1145, 0.8749], ["Hf", 0.7626, 0.1975, 0.7457], ["N", 0.1713, 0.3444, 0.6612], ["Hf", 0.0487, 0.6874, 0.9339], ["Hf", 0.8871, 0.8371, 0.8694], ["O", 0.7989, 0.8668, 0.7702]]}, "definitions": "The barrier for holes is the channel's valence edge less the insulator's, and that for electrons is the insulator's conduction edge less the channel's. By our own rule, the glass's valence edge passes over one filled level for every 20 anions, which in oxides usually puts it 0.2 to 0.7 eV under the highest, and with nitrogen can put it further. Its conduction edge passes over up to as many empty levels that are spread over fewer than ten atoms.", "run_times": ["r²SCAN and HSE06 on the channel's crystal (8 atoms): 8 s on 16 vCPUs (Intel Xeon).", "melt, quench and vibrations of the glass with PET-MAD, 6 runs (101 atoms): 1,137 to 1,659 s each on 4 vCPUs (AMD EPYC, Intel Xeon).", "r²SCAN relaxation of the glass in the DFT code, 6 runs (101 atoms): 248 to 1,466 s each on 16 vCPUs (Intel Xeon).", "levels of the glass in the DFT code, once with HSE06 and twice with dielectric-dependent PBE0, 6 runs (101 atoms): 626 to 1,851 s each on 16 vCPUs (Intel Xeon).", "melt and quench of the insulator on the channel with PET-MAD, 10 runs (274 atoms): 930 to 1,544 s each on 16 vCPUs (AMD EPYC, Intel Xeon).", "r²SCAN relaxation of the stack in the DFT code, 10 runs (370 atoms): 264 to 999 s each on 16 vCPUs (Intel Xeon)."]}